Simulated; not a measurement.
{"material": "amorphous In₇₅Zn₁₃Ge₁₂ oxide", "nominal_atomic_percent": {"Ge": 4.81, "In": 30.06, "O": 59.92, "Zn": 5.21}, "how_its_cells_were_made": "The learned potential PET-MAD-S 1.6 cooled 6 melts of about 100 atoms (starting temperature 3100 to 3400 K) at 67 to 210 K/ps, with its pressure corrected to DFT's, to 45% of their starting temperature, and then to 300 K in a few ps. VASP, in r²SCAN+rVV10 without spin, then relaxed each glass's atoms and volume at 0 K. Springs kept the hot anions from pairing. So fast a quench leaves more disorder than a real glass has, and the composition may really crystallise or unmix.", "cell": "Number 1 of 6. One cell's values scatter about the glass's.", "atoms_in_the_cell": {"Ge": 5, "In": 30, "O": 60, "Zn": 5}, "structure": {"method": "A learned potential's quench, last relaxed in r²SCAN+rVV10 by our DFT code.", "cubic_cell_side_angstrom": 10.934, "positions_angstrom": {"Ge": [[5.91, 10.67, 1.27], [0.28, 8.15, 5.83], [3.83, 7.38, 10.05], [7.86, 6.87, 2.49], [2.55, 3.15, 6.33]], "In": [[8.62, 10.21, 7.16], [1.94, 5.94, 3.51], [5.45, 1.36, 6.72], [10.69, 1.5, 8.49], [7.66, 1.46, 9.73], [6.89, 3.28, 1.93], [5.88, 6.82, 7.75], [0.97, 9.0, 8.55], [1.27, 9.02, 3.03], [3.38, 9.2, 5.85], [8.96, 9.63, 3.08], [9.45, 4.26, 9.92], [3.82, 0.9, 3.34], [6.4, 9.91, 4.79], [2.38, 10.48, 0.24], [4.8, 3.73, 9.18], [9.77, 1.87, 1.49], [10.57, 6.86, 0.6], [10.74, 5.06, 6.29], [8.83, 1.81, 4.99], [1.45, 3.78, 0.14], [5.27, 10.21, 8.95], [1.4, 2.84, 3.15], [0.86, 0.42, 5.41], [7.74, 4.06, 7.06], [4.45, 5.16, 1.6], [4.86, 8.11, 2.51], [2.69, 6.03, 7.28], [5.13, 5.19, 4.73], [9.15, 7.23, 8.72]], "O": [[1.41, 9.59, 6.54], [6.69, 5.74, 5.9], [8.18, 2.82, 0.3], [1.15, 0.02, 9.34], [9.11, 7.92, 1.78], [3.93, 10.72, 7.37], [5.31, 3.75, 0.35], [10.09, 6.82, 5.32], [1.46, 4.27, 7.27], [8.76, 6.15, 10.51], [8.84, 2.79, 8.49], [2.97, 2.92, 9.93], [10.84, 1.46, 3.87], [8.31, 5.2, 2.59], [8.29, 10.61, 4.87], [3.84, 7.03, 0.8], [9.25, 3.87, 5.45], [4.0, 2.83, 7.3], [8.43, 2.47, 3.05], [9.98, 0.82, 6.59], [9.13, 0.02, 9.2], [2.46, 10.39, 4.14], [5.38, 3.95, 3.13], [2.65, 2.27, 4.75], [0.94, 7.11, 7.34], [0.75, 9.94, 1.26], [9.35, 5.35, 7.85], [6.62, 10.59, 10.61], [4.1, 7.49, 6.91], [5.19, 0.65, 4.77], [3.66, 5.84, 9.18], [2.6, 8.62, 9.83], [6.27, 6.77, 1.79], [4.26, 9.91, 1.56], [3.9, 0.42, 10.15], [1.01, 7.16, 2.12], [3.31, 4.78, 5.63], [7.65, 7.87, 7.42], [2.61, 1.52, 1.77], [3.99, 6.36, 3.38], [1.78, 7.67, 4.8], [6.57, 10.42, 7.15], [6.71, 9.76, 2.52], [7.06, 2.43, 6.02], [5.86, 1.81, 8.83], [10.83, 2.47, 10.36], [10.07, 8.76, 7.25], [1.55, 1.71, 7.07], [0.67, 4.55, 4.33], [2.49, 4.4, 1.94], [7.72, 7.88, 3.99], [9.11, 10.88, 1.39], [6.33, 4.9, 8.44], [4.87, 8.66, 4.52], [0.39, 5.34, 10.33], [10.85, 3.57, 1.85], [10.67, 9.38, 4.44], [5.54, 1.38, 1.78], [5.33, 8.12, 9.43], [10.45, 8.36, 9.99]], "Zn": [[2.8, 1.11, 8.56], [4.08, 2.07, 0.46], [9.7, 4.27, 3.5], [9.98, 10.04, 10.85], [8.19, 7.03, 5.66]]}}, "density": {"method": "The volume that VASP's r²SCAN+rVV10 gave after the learned potential's quench.", "known_error": "It was 4% from the measured density (root mean square) in 45 oxide glasses and dense films.", "g_per_cm3": 6.47}, "thermal_conductivity": {"method": "Calculated by the harmonic theory of Allen and Feldman, in r²SCAN+rVV10 without spin, by our plane-wave PAW DFT code. That relaxed the cell's atoms again at its volume, to 0.003 eV/Å, and found its force constants by perturbation theory, at 500 eV and Γ. They were interpolated to 4×4×4 wavevectors, with the long-ranged forces of the Born charges. A mode's diffusivity sums its couplings to the others by the heat flux, and we gave that sum's delta function a Gaussian's standard deviation of 1 meV, which is four spacings of the lower half of the modes. The modes have Bose–Einstein statistics, and the structure is frozen at every temperature. Anharmonicity, the long free paths of sound waves, any electrons' heat and a film's interfaces are left out.", "known_error": "It usually reads low, and it failed its check on films. For about 55 bulk oxide glasses at room temperature, it gave a median 0.8 of the measured value, and 0.65 to 1.1 for eight in ten. About a quarter of those were measured as diffusivities, which we multiplied by our own heat capacities. For 19 oxide and nitride films the median was 0.8 too, but that range was 0.5 to 1.6, and it predicted the changes between one laboratory's films no better than assuming none. In–Zn and In–Ga–Zn oxides read 0.45 to 0.75, and no oxide of Hf or Zr could be checked. Other temperatures are nearly unchecked, and the cold values can be much lower still, as Si₃N₄'s was at 100 K.", "at_300_k_w_per_m_k": 0.746, "along_x_y_and_z_at_300_k_w_per_m_k": [0.742, 0.741, 0.755], "by_temperature_w_per_m_k": {"100 K": 0.433, "150 K": 0.561, "200 K": 0.647, "250 K": 0.706, "300 K": 0.746, "400 K": 0.794, "500 K": 0.82, "600 K": 0.836}}, "dielectric_response": {"method": "Perturbation theory in r²SCAN+rVV10 by our DFT code, on a shifted 2×2×2 mesh, with the ions' part from the harmonic modes at Γ. One soft mode can dominate that part in a cell.", "known_error": "These weren't themselves checked against measurements. In 356 oxide cells both constants were a median 2% above those of a method in VASP, whose static constant erred by about 25% against measured oxides. That one was 1.6 to 1.8 times too high for five of nine films with much La or Zr, and only 0.4 to 0.6 of the four highest measured constants, those of Nb₂O₅, SrTa₂O₆, LaLuO₃ and a bismuth borate.", "electronic_dielectric_constant": 4.26, "static_dielectric_constant": 14.5, "mean_born_charges_e": {"Ge": 3.52, "In": 3.24, "O": -2.1, "Zn": 2.22}}, "notes_on_the_results": {"remarks": ["2 of the 6 melts showed Bragg peaks at first, and ended amorphous only when cooled again, faster."]}, "run_times": ["r²SCAN+rVV10 relaxation, perturbation theory with a field and Allen–Feldman sums in our DFT code (100 atoms): 757 s on 16 vCPUs (AMD EPYC)."]}